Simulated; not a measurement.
{"formula": "V6PdPt", "space_group": "Pm-3", "property": "a calculation that gave no result", "of": {"calculation": "the spins' linear response", "settings": {"transition": "Néel", "functional": "r2SCAN"}}, "method": {"name": "the spins' linear response, for the crystal as relaxed in r²SCAN", "program": "dft"}, "notes": ["The remaining notes are on the crystal's structure and ground state.", "r²SCAN can give a metal moments that are too large, or that the real one lacks, and can choose the wrong order."], "structure": {"cell": {"a": 4.796}, "sites": [["V", "6f", 0.2507, 0, 0.5], ["Pd", "1a", 0, 0, 0], ["Pt", "1b", 0.5, 0.5, 0.5]], "relaxed_in": "r²SCAN", "starting_structure": "a calculated one from the Open Quantum Materials Database"}, "ground_state": {"method": "r²SCAN", "program": "dft", "energy_above_hull_meV_per_atom": 27, "magnetic_order": "antiferromagnetic"}, "notes_on_the_results": {"notes": ["The calculation in r²SCAN gave no ordering temperature. The response couldn't be completed, as happens where a moment dies on the finer mesh or the state is unstable, so there are no values."]}, "run_times": {"this_calculation": ["r²SCAN single point (8 atoms, 128 k-points, spin-polarised, light settings): 19 s on 4 vCPUs (AMD EPYC).", "r²SCAN single point with exchange couplings, stopped by an error (8 atoms, 864 k-points, spin-polarised): 6.2 min on 16 vCPUs (AMD EPYC).", "Together these used 1.7 vCPU-hours."]}}